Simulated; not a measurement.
{"formula": "VMo2NiP4", "space_group": "P-3m1", "property": "plasma frequency and Fermi velocity", "method": {"name": "r²SCAN", "program": "The DFT code and BoltzTraP2 26.3.1", "known_error": "In our tests on 28 metals, its plasma frequencies missed the measured ones by 13% in the median and were mostly too high, most of all in the magnets Fe and FeSn, at 1.7 and 2.6 times the measured."}, "notes": ["BoltzTraP2 interpolated the bands from 6131 irreducible k-points. The sums over the Fermi surface are at 300 K, without spin–orbit coupling, averaged over magnetic domains. The plasma frequency is Drude's, unscreened. All electrons are taken to have one mean free path λ, which isn't calculated. Correlations that make electrons heavier are left out.", "These are the figures of the magnetic order that is given, and can change much with that order.", "The remaining notes are on the crystal's structure and ground state.", "r²SCAN can give a metal moments that are too large, or that the real one lacks, and can choose the wrong order."], "structure": {"cell": {"a": 3.274, "c": 11.849}, "sites": [["V", "1a", 0, 0, 0], ["Mo", "2c", 0, 0, 0.2618], ["Ni", "1b", 0, 0, 0.5], ["P", "2d", "1/3", "2/3", 0.1275], ["P", "2d", "1/3", "2/3", 0.3919]], "relaxed_in": "r²SCAN", "starting_structure": "a calculated one from the Open Quantum Materials Database"}, "values": {"plasma_frequency_eV": 2.31, "rms_fermi_velocity_1e5_m_per_s": 2.9, "resistivity_times_mean_free_path_1e-16_ohm_m2": 28.6, "lowest_plasma_frequency_eV": 1.54, "highest_plasma_frequency_eV": 2.61, "resistivity_times_mean_free_path_along_best_axis_1e-16_ohm_m2": 22.3, "resistivity_times_mean_free_path_along_worst_axis_1e-16_ohm_m2": 66.8}, "ground_state": {"method": "r²SCAN", "program": "dft", "energy_above_hull_meV_per_atom": 4, "magnetic_order": "antiferromagnetic"}, "notes_on_the_results": {"notes": ["The plasma frequency is 2.61 eV in the ab plane and 1.54 along c, with a root mean square of 2.31. On their own k-mesh, these sums have 0.33 states per eV and atom at the Fermi level.", "The resistivity times λ is 22.3 × 10⁻¹⁶ Ω m² in the ab plane and 66.8 along c, with a harmonic mean of 28.6."]}, "run_times": {"this_property": ["r²SCAN single point with band energies, 23 runs (16 atoms, 576 k-points, spin-polarised): from 45 s (bands at 95 k-points) to 96 s (bands at 320 k-points) on 16 vCPUs (AMD EPYC), summing to 27 min.", "BoltzTraP2, band interpolation and Boltzmann transport, 4 runs (16 atoms, 12 bands): from 3 s (95 irreducible k-points) to 21 s (1,990 irreducible k-points) on 4 vCPUs (AMD EPYC), summing to 33 s.", "BoltzTraP2, band interpolation and Boltzmann transport (16 atoms, 12 bands, 6,131 irreducible k-points): 2.4 min on 32 vCPUs (AMD EPYC).", "Together these used 8.5 vCPU-hours."]}}